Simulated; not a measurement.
{"formula": "Cu3Se2F2", "space_group": "P2_1/c", "property": "Bader charges", "method": {"name": "r²SCAN, with Bader's analysis of the density", "program": "our DFT code", "known_error": "In our tests on over 100 crystals, our DFT code's and VASP's mean charges of an element differed by 0.01 e in the median, and by about 0.3 e at most, in perchlorates, where our DFT code's match a calculation with all the electrons."}, "notes": ["Sites are numbered by element in the order of the structure's list, and are given only where an element's atoms differ by 0.05 e or more.", "A Bader charge is not an oxidation state: in a salt it's usually smaller, and in an alloy it also counts how the atoms share the space.", "Our own script averages the atoms' charges, and gives any maximum of the density on a bond between two like atoms of a non-metal or metalloid to those atoms.", "Electrons between the atoms, as in an electride, count as an atom's unless the density has a maximum there.", "The remaining notes are on the crystal's structure and ground state.", "r²SCAN can give a metal moments that are too large, or that the real one lacks, and can choose the wrong order."], "caution": "The crystal's structure or ground state is in some doubt; see the notes after the results.", "values": {"mean_charges_e": {"Cu": 0.79, "Se": -0.44, "F": -0.75}, "charges_of_unlike_sites_e": {"Cu1": 0.9, "Cu2": 0.74}, "mean_basin_volumes_Å3": {"Cu": 13.0, "Se": 26.5, "F": 13.6}}, "structure": {"cell": {"a": 5.336, "b": 8.298, "c": 6.243, "beta": 120.39}, "sites": [["Cu", "2a", 0, 0, 0], ["Cu", "4e", 0.3269, 0.0784, 0.688], ["Se", "4e", 0.4179, 0.1611, 0.0814], ["F", "4e", 0.1304, 0.5095, 0.8533]], "relaxed_in": "r²SCAN", "starting_structure": "a calculated one from the Alexandria database"}, "ground_state": {"method": "r²SCAN", "program": "our DFT code", "energy_above_hull_meV_per_atom": 115, "magnetic_order": "antiferromagnetic"}, "notes_on_the_results": {"notes": ["The remaining notes are on the crystal's structure and ground state.", "The ground state's bands, in r²SCAN, touch or overlap only slightly, and that functional can close a real gap."]}, "run_times": {"this_property": ["Our DFT code, r²SCAN single point with Bader charges (28 atoms, 200 k-points, spin-polarised): 1.9 min on 16 vCPUs (AMD EPYC)."]}}